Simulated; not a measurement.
{"formula": "Sr8As5I", "space_group": "I-4", "property": "effective masses", "method": {"name": "r²SCAN+rVV10 without spin–orbit coupling or phonons, as the bare bands' conductivity masses, averaged over each edge's carriers at 300 K", "program": "The DFT code and BoltzTraP2 26.3.1", "known_error": "In our tests against HSE06 with spin–orbit coupling, r²SCAN's mean masses were 8% off for the electrons of 12 semiconductors and 13% off for the holes of nine, which were mostly too light."}, "notes": ["A carrier's mass is the harmonic mean over directions.", "The distance to the next band is the least at one k-point, among the states within 0.1 eV of the edge.", "Spin–orbit coupling on its heavy atoms can change the masses markedly.", "Spin–orbit coupling splits a degenerate valence top, and can make the holes' density-of-states mass lighter.", "The remaining notes are on the crystal's structure and ground state.", "The gap in r²SCAN+rVV10 is typically 20 to 30% too narrow, by our tests."], "structure": {"cell": {"a": 9.55, "c": 9.457}, "sites": [["Sr", "8g", 0.0681, 0.3085, 0.931], ["Sr", "8g", 0.0768, 0.1634, 0.309], ["As", "2a", 0, 0, 0], ["As", "8g", 0.1339, 0.2472, 0.6202], ["I", "2c", 0, 0.5, 0.25]], "relaxed_in": "r²SCAN+rVV10", "starting_structure": "a calculated one, made by putting other elements into a structure from the Materials Project or the Crystallography Open Database and relaxing it with the learned potential PET-OMat"}, "values": {"electron_mass_mₑ": 1.3, "electron_masses_by_direction_mₑ": {"in the ab plane": 1.6, "along c": 0.99}, "electron_density_of_states_mass_mₑ": 3.9, "effective_density_of_conduction_states_at_300_K_per_cm3": 1.9e+20, "conduction_bottom_at": "Γ", "distance_to_the_next_conduction_band_eV": 0.01, "hole_mass_mₑ": 0.84, "hole_masses_by_direction_mₑ": {"in the ab plane": 0.79, "along c": 0.96}, "hole_density_of_states_mass_mₑ": 1.3, "effective_density_of_valence_states_at_300_K_per_cm3": 3.9e+19, "valence_top_at": "Γ", "distance_to_the_next_valence_band_eV": 0.0}, "ground_state": {"method": "r²SCAN+rVV10", "program": "dft", "energy_above_hull_meV_per_atom": 0, "magnetic_order": "none"}, "notes_on_the_results": {"notes": ["Two bands meet at the valence top, to within 5 meV."]}, "run_times": {"this_property": ["r²SCAN+rVV10 single point with band energies, 6 runs (14 atoms, 3×3×3 k-mesh): from 12 s (bands at 20 k-points) to 67 s (bands at 320 k-points) on 16 vCPUs (Intel Xeon), summing to 3.9 min.", "BoltzTraP2, band interpolation and Boltzmann transport (14 atoms, 9 bands, 597 irreducible k-points): 15 s on 4 vCPUs (AMD EPYC).", "Together these used 63 vCPU-minutes."]}}